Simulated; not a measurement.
{"property": "formation energy and charge levels of a defect in a 2D semiconductor or insulator", "host": "monolayer ZrS₂ (1T)", "formula": "ZrS2", "defect": "vanadium (V) on a site of Zr", "symbol": "V_Zr", "series": ["Atoms on a site of Zr, in monolayer ZrS₂, with what is put in changing", "Monolayers with V on the site of a cation, with the host changing"], "method": "Plane-wave PAW DFT in our DFT code, on a free-standing monolayer that repeats only in its plane, with no symmetry and no vibrations. r²SCAN+rVV10 made 76 rough relaxations in a cell of 36 sites at one k-point, from different sites, remade bonds, random moves and net spins, and from the lowest neutral shapes among 120 relaxations in the learned potential PET-MAD and in another. r²SCAN+rVV10 relaxed the lowest few at each charge in the main cell of 108 sites at Γ, and HSE06, which has no dispersion here, relaxed the lowest few of those, and each charge's shape at the next. r²SCAN+rVV10 also tried HSE06's lowest. rev-vdW-DF2 relaxed only r²SCAN+rVV10's lowest, or failing that HSE06's. Each of these three functionals has its own lattice, which is held. Forces were brought under 0.025 eV/Å. The charges from −2 to +2 were tried. The screened hybrid is a single point on HSE06's structure. It is r²SCAN with a share of exact exchange that follows the sheet's calculated screening, from 9% at short range to 100% at long range. Spin–orbit coupling is only in the values that name it, which are single points with any moment along the normal. Each listed charge's lowest state in the main cell was tested by our DFT code's search for lower electronic states. A charged cell is corrected to a lone defect by our own form of the dielectric-slab correction (after Komsa and others, Phys. Rev. X 4, 031044), with r²SCAN+rVV10's static polarisabilities and the far atoms' potentials.", "lab_check_and_known_error": "This kind missed its lab check for levels, sites and ionisation energies, and passed it for the type of doping. The levels were measured by tunnelling in Mo and W dichalcogenides on substrates, while these sheets are free, and are themselves uncertain by 0.1 to 0.35 eV. With spin–orbit shifts added, HSE06's one-electron levels missed 21 measured depths by 0.30 eV on average (14% of the gap, against a mark of 10%), mostly by being shallower, and ordered 87% of clearly different pairs rightly. Its charge transition levels missed 12 by 0.29 eV (15%), the screened hybrid's by 0.27 (14%), and both ordered only 55% rightly. HSE06 had the measured type of doping in 24 of 26 cases, and the site, shape or spin in 10 of 14, some of them measured on thicker crystals, and two hosts' ionisation energies missed by 3% on average. Before doubtful measurements were set aside those were 25 of 29, 10 of 15 and, for three hosts, 6%. No formation energy was checked against a measurement. In r²SCAN+rVV10, and mostly in Mo and W dichalcogenides, a cell about twice as large moved formation energies and levels by 0.02 eV on average (under 1% of the mean energy or gap), though a shallow carrier's can move by 0.2. In that functional VASP repeated 49 formation energies to 0.02 eV on average (0.7% of their mean size), and 99 levels to under 0.01 eV (0.3% of the gap). In 59 cases from across this kind, a search with three times the starts found an HSE06 state that was over 0.1 eV lower (4% of a typical gap) at 10 of 195 charges, by up to 0.85 eV, though at none in a Mo or W dichalcogenide.", "definitions": "A defect counts as named while its guests stay near their sites and no other atom leaves its own by most of a bond. Other defects of the same atoms, such as swaps, weren't searched in full. Charge transition levels are thermodynamic, between the lowest shapes and spins found at each charge, and include the weakly screened energy of charging a sheet in vacuum. Of the band gaps, only the screened hybrid's and G₀W₀'s have that energy too, so a level just beyond another method's edge (a negative depth) can be inside a free sheet's gap. The screened hybrid's depths can be a few tenths of an eV too large, as its gap is mostly wider than G₀W₀'s and lacks spin–orbit coupling. A substrate or a dielectric would narrow the gap, and make donors and acceptors shallower. A carrier spreads over the cell if its mean weight on the outer half of the atoms is over 60% of that on all. A charge that is only such a carrier isn't counted, and a method that doesn't hold a charge has no value for its levels. A defect that is positive at mid-gap acts as a donor, and one that is negative as an acceptor, while a neutral one may still be a deep trap. There two charges are given where a level lies within 0.1 eV, and a neutral defect's spread carrier counts as given up. The screening length is 2π times the in-plane polarisability. One-electron levels are Kohn–Sham eigenvalues above that method's valence band, aligned by the far atoms with no charge correction. They're among the ten bands on either side of the last filled one, less those that spread over the cell. Without spin or spin–orbit coupling each holds two electrons. HSE06's solid reservoirs have r²SCAN+rVV10's cells, which are scaled to its own minimum unless they hold layers, chains or molecules. In a limit that is rich in one of the host's elements, the monolayer sets the other's, and no further compound is considered. A method in which the monolayer is unstable against its elements has no such limits. Heights count from the bent sheet, and nearest atoms are in Å from the defect's middle, with z along the normal. Moments are Hirshfeld's. A small v is a vacancy.", "notes": ["HSE06 suits metals poorly, so its formation energies that rest on metallic vanadium are less sure, though the levels don't rest on that. In HSE06, r²SCAN+rVV10 and rev-vdW-DF2 that metal has a cohesion of about 3.5, 4.9 and 5.6 eV an atom.", "V_Zr(+1) is counted, in r²SCAN+rVV10 and the runs that start from it, with a net spin of 0 μB and another shape. There: One V lies 0.34 Å along the normal from a site of Zr, with 6 S at 2.23, 2.25 (×2), 2.54 (×2) and 2.59 Å and 6 Zr at 3.70 (×4) and 3.72 (×2) Å."], "host_values": {"lattice_constants_Å": {"HSE06": [3.678], "r²SCAN+rVV10": [3.678], "rev-vdW-DF2": [3.664]}, "bonds_in_HSE06_Å": {"Zr–S": [2.56]}, "band_gap_eV": {"HSE06": 2.05, "screened hybrid": 2.86, "r²SCAN+rVV10": 1.54, "rev-vdW-DF2": 1.14, "r²SCAN+rVV10 with spin–orbit coupling": 1.49, "G₀W₀ from r²SCAN, on HSE06's structure": 2.77}, "valence_band_from_the_vacuum_eV": {"HSE06": -7.11, "screened hybrid": -7.51, "r²SCAN+rVV10": -6.8, "rev-vdW-DF2": -6.59, "r²SCAN+rVV10 with spin–orbit coupling": -6.76}, "static_screening_length_in_r²SCAN+rVV10_Å": 122.3, "carriers_trapped_by_the_perfect_sheet": {"about": "In the same cells and methods, the sheet with no defect was searched for a pair of holes or of electrons that traps itself, from joined atoms and broken bonds, and in HSE06 for a single carrier, from a few distortions. A positive depth means that they are lower trapped than in the band, and a negative one that the state is metastable. No barrier to trapping was calculated, and none of this was checked against a measurement.", "states": [{"carriers": "two holes", "structure_in_HSE06": "Of the host's atoms, these have drawn together: S–S from 3.68 to 2.08 Å. Of the host's atoms, these have drawn apart: S–Zr from 2.56 to 3.67 Å (×2). The sheet bends by 0.3 Å across the cell.", "transition": "(+2/0)", "above_the_valence_band_eV": {"HSE06": -0.04, "screened hybrid": 0.24, "r²SCAN+rVV10": -0.44}}]}, "formation_energy_eV_per_formula_unit": {"HSE06": -5.29, "r²SCAN+rVV10": -5.19, "rev-vdW-DF2": -4.7}}, "formation_energy_when_neutral_eV": {"from non-magnetic bcc V and hcp Zr": {"HSE06": 2.62, "r²SCAN+rVV10": 2.99, "rev-vdW-DF2": 2.93}, "on the two limits": "They are lower bounds, since a guest's own compounds with the host's elements may form first, which can raise them by several eV.", "Zr-rich, with V from non-magnetic bcc V": {"HSE06": 2.62, "r²SCAN+rVV10": 2.99, "rev-vdW-DF2": 2.93}, "S-rich, with V from non-magnetic bcc V": {"HSE06": -2.67, "r²SCAN+rVV10": -2.2, "rev-vdW-DF2": -1.77}}, "states": [{"charge": 2, "method": "HSE06", "net_spin_μB": 1, "structure": "One V lies 0.05 Å along the normal and 0.52 Å sideways from a site of Zr, with 6 S at 2.17, 2.25, 2.42, 2.45 and 2.48 (×2) Å and 3 Zr at 3.33 and 3.48 (×2) Å. Around a taken site of Zr, S–S has closed from 3.68 to 3.22 Å. Of the host's atoms, these have drawn together: S–S from 3.57 to 2.13 Å. The sheet bends by 0.3 Å across the cell.", "largest_moments_μB": ["V 1.02", "S -0.06"], "Bader_charges_e": ["V +1.65"], "charge_correction_eV": 1.77, "nearest_atoms": ["V 0.00 0.00 -0.04", "S -0.52 2.23 0.82", "S -1.64 1.58 -0.87", "S -0.25 -1.67 -1.41", "S 1.60 -0.60 1.42", "S -1.81 -0.64 1.51", "S 1.54 1.28 -1.51", "Zr 1.70 -2.86 0.07", "Zr 3.45 0.43 -0.13", "Zr -2.10 -2.77 0.21", "Zr 1.64 3.64 -0.43", "Zr -3.93 0.42 0.43"], "next_states_found": [{"higher_by_eV": {"HSE06": 0.1}, "net_spin_μB": 1, "structure": "One V lies 0.22 Å along the normal and 0.08 Å sideways from a site of Zr, with 6 S at 2.29 (×2), 2.40 (×2) and 2.46 (×2) Å and 6 Zr at 3.60 (×2), 3.80 (×2) and 3.92 (×2) Å. Of the host's atoms, these have drawn together: S–S from 3.68 to 2.05 Å. Of the host's atoms, these have drawn apart: S–Zr from 2.56 to 3.61 Å (×2). The sheet bends by 0.2 Å across the cell."}]}, {"charge": 1, "method": "HSE06", "net_spin_μB": 2, "structure": "One V lies 0.49 Å sideways from a site of Zr, with 6 S at 2.31 (×2), 2.44 (×2) and 2.55 (×2) Å and 3 Zr at 3.32 and 3.41 (×2) Å. Of the host's atoms, these have drawn together: S–S from 3.57 to 2.14 Å. The sheet bends by 0.3 Å across the cell.", "largest_moments_μB": ["V 1.81"], "Bader_charges_e": ["V +1.53"], "charge_correction_eV": 0.45, "nearest_atoms": ["V 0.00 0.00 0.00", "S 0.52 -2.22 -0.84", "S 1.67 -1.56 0.85", "S 0.21 1.80 1.43", "S -1.66 0.72 -1.42", "S 1.89 0.71 -1.55", "S -1.56 -1.29 1.55", "Zr -1.66 2.88 0.00", "Zr 2.02 2.74 -0.13", "Zr -3.39 -0.38 0.14", "Zr -1.64 -3.58 0.44", "Zr 3.91 -0.37 -0.45"], "next_states_found": [{"higher_by_eV": {"HSE06": 0.13}, "net_spin_μB": 0, "structure": "One V lies 0.34 Å along the normal from a site of Zr, with 6 S at 2.21, 2.24 (×2), 2.51 (×2) and 2.58 Å and 6 Zr at 3.69 (×3), 3.70 and 3.73 (×2) Å."}]}, {"charge": 0, "method": "HSE06", "net_spin_μB": 1, "structure": "One V lies on a site of Zr, with 6 S at 2.38 (×2) and 2.44 (×4) Å and 6 Zr at 3.63 (×4) and 3.64 (×2) Å.", "largest_moments_μB": ["V 1.04"], "Bader_charges_e": ["V +1.73"], "nearest_atoms": ["V 0.00 0.00 0.00", "S 0.00 -1.96 -1.34", "S 0.00 1.97 1.34", "S 1.73 -0.98 1.41", "S -1.73 0.98 -1.41", "S -1.74 -0.98 1.41", "S 1.74 0.98 -1.41", "Zr 1.83 -3.13 0.07", "Zr -1.83 -3.13 0.06", "Zr 1.83 3.13 -0.06", "Zr -1.83 3.13 -0.06", "Zr 3.64 0.00 0.00", "Zr -3.64 0.00 0.00"], "next_states_found": [{"higher_by_eV": {"HSE06": 0.54}, "net_spin_μB": 3, "structure": "One V lies on a site of Zr, with 6 S at 2.49 Å and 6 Zr at 3.60 Å."}, {"higher_by_eV": {"HSE06": 1.1}, "net_spin_μB": 3, "structure": "One V lies 0.52 Å sideways from a site of Zr, with 6 S at 2.41 (×2), 2.47 (×2) and 2.58 (×2) Å and 3 Zr at 3.17 and 3.36 (×2) Å. Of the host's atoms, these have drawn together: S–S from 3.57 to 2.14 Å. The sheet bends by 0.2 Å across the cell."}]}, {"charge": -1, "method": "HSE06", "net_spin_μB": 2, "structure": "One V lies on a site of Zr, with 6 S at 2.49 Å and 6 Zr at 3.60 Å.", "largest_moments_μB": ["V 1.84"], "Bader_charges_e": ["V +1.60"], "charge_correction_eV": 0.44, "nearest_atoms": ["V 0.00 0.00 0.00", "S 0.00 -2.05 -1.41", "S 0.00 2.06 1.41", "S 1.78 1.03 -1.41", "S -1.78 1.03 -1.41", "S 1.78 -1.03 1.42", "S -1.78 -1.03 1.41", "Zr -1.80 3.12 0.00", "Zr 1.80 -3.12 0.01", "Zr 3.60 0.00 0.00", "Zr 1.80 3.12 0.00", "Zr -1.80 -3.11 0.01", "Zr -3.60 0.00 0.00"]}, {"charge": -2, "method": "HSE06", "net_spin_μB": 3, "structure": "One V lies on a site of Zr, with 6 S at 2.57 Å and 6 Zr at 3.55 Å.", "largest_moments_μB": ["V 2.51"], "Bader_charges_e": ["V +1.35"], "charge_correction_eV": 1.79, "nearest_atoms": ["V 0.00 0.00 0.00", "S 0.00 2.11 1.45", "S 1.83 -1.06 1.45", "S -1.83 -1.06 1.45", "S 1.83 1.06 -1.46", "S 0.00 -2.11 -1.46", "S -1.83 1.06 -1.46", "Zr -1.78 3.08 0.00", "Zr 1.78 -3.07 0.00", "Zr 3.55 0.00 0.00", "Zr 1.78 3.08 0.00", "Zr -1.78 -3.07 -0.01", "Zr -3.55 0.00 0.00"]}], "run_times": ["r²SCAN+rVV10 single point in our DFT code (36 atoms): 11 s on 4 vCPUs (AMD EPYC).", "r²SCAN+rVV10 rough relaxations of the search, up to eight in turn, in our DFT code, 19 runs (36 atoms): 53 to 2,125 s each on 4 vCPUs (AMD EPYC, Intel Xeon).", "relaxations with a learned potential, and not DFT (36 atoms): 9 s on one shared H100.", "relaxations with the learned potential PET-MAD, and not DFT (36 atoms): 89 s on 16 vCPUs (AMD EPYC).", "r²SCAN+rVV10 single point in our DFT code, 7 runs (108 atoms): 29 to 227 s each on 16 vCPUs (AMD EPYC, Intel Xeon).", "r²SCAN+rVV10 relaxation in our DFT code, 11 runs (108 atoms): 118 to 1,054 s each on 16 vCPUs (AMD EPYC, AMD EPYC 9755, Intel Xeon).", "HSE06 single point in our DFT code (108 atoms): 15 s on one H200.", "HSE06 relaxation in our DFT code, 4 runs (108 atoms): 383 to 1,190 s each on 16 vCPUs (AMD EPYC, Intel Xeon).", "HSE06 relaxation in our DFT code, 7 runs (108 atoms): 12 to 42 s each on one H200.", "HSE06 search for a lower electronic state in our DFT code, 3 runs (108 atoms): 739 to 873 s each on 32 vCPUs (AMD EPYC).", "r²SCAN+rVV10 search for a lower electronic state in our DFT code, 5 runs (108 atoms): 345 to 623 s each on 16 vCPUs (AMD EPYC, Intel Xeon).", "screened hybrid single point in our DFT code (108 atoms): 24 s on one H100.", "screened hybrid single point with a search for a lower electronic state in our DFT code, 2 runs (108 atoms): 2,580 to 7,102 s each on 32 vCPUs (Intel Xeon).", "rev-vdW-DF2 single point in our DFT code (108 atoms): 21 s on 16 vCPUs (AMD EPYC).", "rev-vdW-DF2 relaxation with a search for a lower electronic state in our DFT code, 5 runs (108 atoms): 77 to 310 s each on 16 vCPUs (AMD EPYC, Intel Xeon).", "r²SCAN+rVV10 spin–orbit single point in our DFT code (108 atoms): 16 s on one H200.", "r²SCAN+rVV10 spin–orbit single point with a search for a lower electronic state in our DFT code (108 atoms): 1,023 s on 32 vCPUs (Intel Xeon).", "HSE06 search for a lower electronic state in our DFT code, 4 runs (108 atoms): 40 to 61 s each on one H200.", "r²SCAN+rVV10 spin–orbit single point with a search for a lower electronic state in our DFT code, 4 runs (108 atoms): 20 to 51 s each on one H200.", "screened hybrid single point with a search for a lower electronic state in our DFT code, 3 runs (108 atoms): 85 to 158 s each on one H200."]}